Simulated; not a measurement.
{"formula": "La11Ag9Au4", "space_group": "Cmmm", "property": "electric field gradients and quadrupole couplings", "method": {"name": "r²SCAN", "program": "dft", "known_error": "These runs use's own PAW data, which differ from the ground state's."}, "notes": ["The gradients are for atoms at rest. Vzz is the tensor's principal value of largest size. A coupling is the size of eQVzz/h, for the isotope's tabulated quadrupole moment Q (Stone, IAEA, INDC(NDS)-0833, 2021). A site's number counts its element's sites in the structure's order.", "Spin–orbit coupling is left out, which can move the gradients at and beside Au. In our tests it moved some heavy elements' by next to nothing, and Bi's in Bi₂Se₃ by over half."], "structure": {"cell": {"a": 14.82, "b": 22.312, "c": 3.894}, "sites": [["La", "2a", 0, 0, 0], ["La", "4g", 0.286, 0, 0], ["La", "4i", 0, 0.1693, 0], ["La", "4i", 0, 0.3656, 0], ["La", "8p", 0.2351, 0.1741, 0], ["Ag", "2c", 0.5, 0, 0.5], ["Ag", "8q", 0.1044, 0.2652, 0.5], ["Ag", "8q", 0.1357, 0.0739, 0.5], ["Au", "8q", 0.1514, 0.4015, 0.5]], "relaxed_in": "r²SCAN", "starting_structure": "a calculated one from the Alexandria database"}, "values": {"sites": {"La1": {"Vzz_1e21_V_per_m2": -7.73, "asymmetry": 0.73, "isotope": "139La", "quadrupole_coupling_size_MHz": 38.5, "highest_NQR_line_MHz": 7.78}, "La2": {"Vzz_1e21_V_per_m2": -1.95, "asymmetry": 0.11, "isotope": "139La", "quadrupole_coupling_size_MHz": 9.7, "highest_NQR_line_MHz": 2.08}, "La3": {"Vzz_1e21_V_per_m2": 12.4, "asymmetry": 0.18, "isotope": "139La", "quadrupole_coupling_size_MHz": 61.5, "highest_NQR_line_MHz": 13.1}, "La4": {"Vzz_1e21_V_per_m2": -3.6, "asymmetry": 0.33, "isotope": "139La", "quadrupole_coupling_size_MHz": 18.0, "highest_NQR_line_MHz": 3.8}, "La5": {"Vzz_1e21_V_per_m2": 8.0, "asymmetry": 0.76, "isotope": "139La", "quadrupole_coupling_size_MHz": 39.8, "highest_NQR_line_MHz": 8.01}, "Ag1": {"Vzz_1e21_V_per_m2": 10.0, "asymmetry": 0.18}, "Ag2": {"Vzz_1e21_V_per_m2": 3.45, "asymmetry": 0.24}, "Ag3": {"Vzz_1e21_V_per_m2": -3.19, "asymmetry": 0.32}, "Au": {"Vzz_1e21_V_per_m2": 18.3, "asymmetry": 0.32, "Vzz_axis": "along c", "isotope": "197Au", "quadrupole_coupling_size_MHz": 242, "highest_NQR_line_MHz": 123}}}, "ground_state": {"method": "r²SCAN", "program": "dft", "energy_above_hull_meV_per_atom": 36, "magnetic_order": "none"}, "notes_on_the_results": {"notes": ["By Löwdin's projections in the DFT code, Au's d orbitals hold 9.54 electrons, and dxy + dx²−y² − (dxz + dyz)/2 − dz² is +0.01, with z along the axis of Vzz. These counts move charge from anions to cations, so they compare only between sites with like neighbours, and to about 0.03 electron. A positive imbalance makes Vzz more positive, but uneven p orbitals, which aren't counted, often outweigh it.", "The gradient at Au is less sure than the known error says. Those of linear gold(I) were 11 to 38% too small, and those of square-planar gold(III) up to 1.9 mm/s off, most of all where the measured one is near zero.", "At La1, La2, La3, La4, La5, Ag1, Ag2 and Ag3, a coarser mesh of k-points may change the gradient by up to a quarter, or by 0.04 × 10²¹ V/m² where it is small."]}, "run_times": {"this_property": ["r²SCAN single point with electric field gradients (24 atoms, 288 k-points): 68 s on 16 vCPUs (Intel Xeon).", "r²SCAN single point with electric field gradients on a coarser k-mesh as a check (24 atoms, 168 k-points): 4.2 min on 4 vCPUs (Intel Xeon).", "r²SCAN single point (24 atoms, 168 k-points): 99 s on 16 vCPUs (Intel Xeon).", "Together these used 62 vCPU-minutes."]}}